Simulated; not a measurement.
{"title": "A matched pair for the selective deposition of Ru: Ru(acac)₂(CO)₂, with SiMe₂(NMe₂)₂ as the inhibitor, on Ru(0001) and on SiOCH", "precursor": "Ru(acac)₂(CO)₂ [bis(acetylacetonato)dicarbonylruthenium]", "inhibitor": "SiMe₂(NMe₂)₂ [bis(dimethylamino)dimethylsilane]", "co-reactant": "H₂ [hydrogen]", "series": ["Selective deposition: each precursor, after SiMe₂(NMe₂)₂ [bis(dimethylamino)dimethylsilane], on two surfaces. The first is bare Ru(0001), and the second is methylated amorphous SiO₂ (a model of SiOCH), with 2.8 Si–CH₃ and 1.4 OH per nm²", "Selective deposition: Ru(acac)₂(CO)₂ [bis(acetylacetonato)dicarbonylruthenium], after each inhibitor, on two surfaces. The first is bare Ru(0001), and the second is methylated amorphous SiO₂ (a model of SiOCH), with 2.8 Si–CH₃ and 1.4 OH per nm²"], "method": "Plane-wave PAW DFT, on periodic slabs. Learned potentials quenched any glass and proposed the poses and paths, and r²SCAN+rVV10 refined the lowest, so it gives the structures, bond lengths and charges. The other functionals' energies are single points on those structures, with hybrids only where the slab has a gap. A lower pose or path may exist, and only a few sorts of first reaction were searched. On a layer those were up to three sorts at what is left of the surface, and one attack on the inhibitor.", "known_errors": "Such calculations failed our test of whether they predict a measured selectivity. A kinetic rule, which we fixed beforehand, turned their energies into a call of growth on one surface, on the other, or with no selectivity. It was right for 22 of 50 published cases (44%), where always saying “no selectivity” is right for 25. Of the 25 selective cases it got 6 and had 3 backwards, and it called 9 of the other 25 selective. Where all the functionals agreed it was right for 19 of 38. On 24 further cases it got 11, as does that same guess. This tests the slabs, the energies and that rule together, and says nothing of any one energy's accuracy. The simpler comparisons of rates that are given here weren't tested themselves, and neither they nor the methods' agreement should be read as a forecast of whether or where a film grows. Each surface is one small, ideal patch, which is taken to stay as it is. A rate is that of the most reactive site that was found, however scarce, so a face with few such sites can seem as reactive as one with many. Steps, grain boundaries, dirt, later reactions, the precursor's decomposition in the gas and the growth of nuclei are left out, so a ratio of first steps' rates isn't a film's selectivity. This method's transition states missed our check against measurements: r²SCAN+rVV10 put 18 of 19, mostly of small molecules on silicon and metals, lower against the gas than experiments do, and was off by 0.38 eV on average (76% of their mean size, or 3.7 decades in a rate at 250 °C), and rev-vdW-DF2 by 0.30 eV (59%). A second check judged r²SCAN+rVV10's mean errors by pass marks that we fixed beforehand. Its measurements are mostly of small molecules, and its desorptions mostly of weakly bound ones, near 200 K. The 55 free-energy barriers to desorption from metals were 22% off, mostly too high, which passes, but is no better than guessing one value for all (rev-vdW-DF2 was 30% off, mostly too low, and misses). Without Au and Ag r²SCAN+rVV10's error is 32%, which would miss. The 31 on bare oxides and graphite were 18% off, which passes (rev-vdW-DF2 was 29% off, and misses). The 20 prefactors of desorption were 1.5 decades off, mostly too high, which only just passes, but is no better than guessing one value for all. The 16 free-energy barriers to a first reaction on metals were 26% off, mostly too low, which misses (rev-vdW-DF2 was 26% off, mostly too low, and misses). The 14 free-energy barriers to a layer's decomposition on metals were 51% off, mostly too high, which misses, and is no better than guessing one value for all (rev-vdW-DF2 was 50% off, and misses). The worst was four times too high, in a perfect layer that left its fragments no free site, and 3 more layers gave no value. The 10 chances that a precursor reacts at a collision were 4.2 decades off, too high in 8, which misses, and is no better than guessing one value for all (rev-vdW-DF2 was 4.0 decades off, too high in 8, and misses). About half of those references are our estimates from the dose that saturates a face, whereas the calculation is for its best site. The 12 chances that H₂ or CH₄ reacts at a collision with a metal were 1.6 decades off, too high in 12, which passes (rev-vdW-DF2 was 1.0 decades off, too high in 10, and passes). The 43 full layers' densities were 27% off, which misses. On metals the outcome was right for 42 of 43 molecules that react on heating, and 18 of 27 that leave whole, which misses. Another 5 of its slowest cases hadn't ended. No rate was checked for a precursor of Mo, Ru or Hf, on a native oxide, or for any precursor on a layer. The SiOCH slab may not be in its lowest form. ", "definitions": "Energies are electronic ones, in eV, with no zero-point term. A binding energy, a top and a reaction energy count from the surface and the molecule apart, and are negative where they lie lower. A reaction's top is its highest saddle, or what stands in for one, and its products may lie higher still. Its barrier is that top above the whole molecule's bound state, as it's given. No barrier was searched between that state and the gas or a path's start, so the desorption barrier is taken as the binding's size. A reaction's values are those of the site where its path was followed, and its product may lie lower at another. A table of the fastest reaction's rates takes each method's own fastest at each temperature. But on a layer each reaction's way in from the gas was followed too, and gives the top where it's the harder step. A layer's loss counts from the intact layer, with any co-reactant apart. It's that of one of the better-held molecules, so a weaker one may go sooner, and the last ones later. A method that has no value for it is given r²SCAN+rVV10's in the fates. Those and the uptakes are a freshly dosed layer's, before any co-reactant. A star marks what is bound to the surface, and ·H a molecule or ligand that has taken up a hydrogen.", "rates": {"about": "Rates are by transition-state theory, from each named method's energies on r²SCAN+rVV10's structures, with a value for each temperature. The spread is the range of the methods' logarithms. rev-vdW-DF2 and optB88-vdW are close kin, so their agreement shows little. Gases are ideal, with their translation, rigid rotation, symmetry number and spin. Calculated vibrations are r²SCAN+rVV10's harmonic ones, of the whole molecule and of the surface's light atoms that it engages. A small imaginary one counts as real, and any under 50 cm⁻¹ is raised to that. Estimated vibrations come from a rule of ours, which turns a gas's rigid motions into soft vibrations and is fitted to calculated ones, so their prefactors are only typical ones. On 919 calculated states, most of them outside that fit, it misses the free energy's thermal part by 12% on average (about 13-fold in a rate at 280 °C), and by far more with bulky ligands, so it's shifted to match a like calculated state where there is one. For a bulky precursor that is bonded or reacting on an insulator's layer, that shift instead comes from fits of ours to how tightly its structure is held, made on about 4,000 calculated states. With each face left out in turn, they miss those states' thermal part by 5% on average (about threefold in a rate at 250 °C). They're less sure in the most crowded states, and at a top that is no saddle. On a conductor's layer the same fits are used, and are less sure, since they were made on insulators. They're corrected there by half of their mean miss on the clean face, for that precursor or else for others. Every site is taken to cover 0.2 nm², to match the calculated one, to ignore its neighbours and to trap each molecule that strikes it while it's empty. Desorption follows from that by detailed balance. “At once” marks a constant over kT/h, about 10¹³ s⁻¹, where this theory fails and no spread is given. A reaction's rate is how fast an unreacted site is converted for good, if that were its only reaction. A product can fall back until its by-product leaves, or until a further step uses it up, which is assumed to take a second. Only the time that a site spends unreacted is counted, so a rate can exceed that step's. A layer's group that leaves as a molecule counts as lost only once it's in the gas. An H atom that splits off an arriving molecule on a metal is assumed not to return. The rate includes the wait for a molecule, so it can't exceed the collisions, and methods that all reach that limit may still differ on the barrier. Tunnelling, other conformers and a weakly bound molecule's free gliding are left out, so the spread isn't the whole error. These are single steps on an ideal face, and not rates of growth.", "celsius": [150, 250, 350], "pressures_Pa": {"precursor": 10, "inhibitor": 100, "co-reactant": 100}}, "surfaces": {"Ru(0001)": {"is": "bare Ru(0001)", "work_function_eV": {"r²SCAN+rVV10": 5.14}}, "SiOCH": {"is": "methylated amorphous SiO₂ (a model of SiOCH), with 2.8 Si–CH₃ and 1.4 OH per nm²", "note": "This is one patch of 1.5 nm² of one glass, whose sites differ from each other and from other patches'. It has strained small rings, and hollows about 5 Å deep. Its methyls are all on top, where a real low-k film also has them inside, and often pores.", "slab's_band_edges_from_the_vacuum_eV": {"r²SCAN+rVV10": {"highest_filled": -7.73, "lowest_empty": -1.43}, "HSE06-D3(BJ)": {"highest_filled": -8.57, "lowest_empty": -1.24}}}}, "precursor_on_the_clean_surfaces": {"Ru(0001)": {"cell": "1.57 nm², 100 atoms before the gas, 3×3 k-points and 540 eV", "doubts": ["Some of these results are doubtful; see the notes after them."], "whole_molecule": {"held_by": "5 bonds between its C and the face's Ru, 3 bonds between its Ru and the face's Ru and 4 bonds between its O and the face's Ru", "shortest_distances_Å": {"its C to the face's Ru": 2.04, "its Ru to the face's Ru": 2.56, "its O to the face's Ru": 2.09}, "its_most_stretched_bond": "Ru–O, by 116%", "bader_charge_of_the_bound_molecule_e": -1.45, "binding_energy_eV": {"r²SCAN+rVV10": -4.32, "rev-vdW-DF2": -3.51, "optB88-vdW": -3.38, "spread": "0.94 eV (22%)"}, "vibrations": "calculated", "desorption": {"log10_prefactor_per_second_at_250_C": 20.9, "log10_rate_constant_per_second": {"r²SCAN+rVV10": [-31.3, -21.3, -14.5], "rev-vdW-DF2": [-21.7, -8.0], "optB88-vdW": [-20.1, -12.2, -6.9]}}}, "fastest_reaction_by_r²SCAN+rVV10_at_250_C": {"equation": "Ru(acac)₂(CO)₂ → C₁₂H₁₃O₆Ru* + H*, by C–H scission", "doubts": ["Some of these results are doubtful; see the notes after them."], "sort": "scission of one of its C–H bonds", "lengths_at_its_top_Å": {"C–H, parting": 1.4}, "bader_charge_of_the_gas's_atoms_at_its_end_e": -1.39, "reaction_energy_eV": {"r²SCAN+rVV10": -4.4, "rev-vdW-DF2": -3.51, "optB88-vdW": -3.37, "spread": "1.03 eV (23%)"}, "vibrations": "calculated and estimated", "log10_prefactor_per_second_at_250_C": 12.0, "notes_on_the_results": {"doubts": ["By r²SCAN+rVV10 at 250 °C its H could return within a second, so its rate holds only if that H is carried off.", "Its reaction energy is that of a lower form of the product, to which no way was calculated."]}}, "other_reactions": [{"equation": "Ru(acac)₂(CO)₂ → Ru(acac)₂(CO)* + CO*", "doubts": ["Some of these results are doubtful; see the notes after them."], "r²SCAN+rVV10": {"reaction_energy_eV": -4.27}, "notes_on_the_results": {"doubts": ["At 250 °C its product mostly falls back.", "Its reaction energy is that of a lower form of the product, to which no way was calculated."]}}, {"equation": "Ru(acac)₂(CO)₂ → Ru(acac)(CO)₂* + acac*", "doubts": ["Some of these results are doubtful; see the notes after them."], "r²SCAN+rVV10": {"reaction_energy_eV": -4.32}, "notes_on_the_results": {"doubts": ["At 250 °C its product mostly falls back.", "One of its bonds parts where no saddle was located, so its saddle is that of another stage.", "On its path the molecule comes near its periodic image, so the values include that contact.", "Its reaction energy is that of a lower form of the product, to which no way was calculated."]}}], "notes_on_the_results": {"doubts": ["The bound molecule has a bond far longer than in the gas (Ru–O, by 116%), so it's only loosely called whole. Its binding, and the barriers that count from it, are those of a molecule that has already opened or partly come apart."]}}, "SiOCH": {"cell": "1.45 nm², 109 atoms before the gas, 1×1 k-points and 540 eV", "doubts": ["Some of these results are doubtful; see the notes after them."], "whole_molecule": {"held_by": "1 hydrogen bond between its O and the face's H", "shortest_distances_Å": {"its O to the face's H": 1.87}, "bader_charge_of_the_bound_molecule_e": 0.02, "binding_energy_eV": {"r²SCAN+rVV10": -1.08, "rev-vdW-DF2": -0.96, "optB88-vdW": -1.36, "HSE06-D3(BJ)": -1.18, "ωB97M-V": -1.18, "spread": "0.40 eV (37%)"}, "vibrations": "calculated", "desorption": {"log10_prefactor_per_second_at_250_C": 19.8, "log10_rate_constant_per_second": {"r²SCAN+rVV10": [8.1, 10.4, 11.9], "rev-vdW-DF2": [9.5, 11.5, 12.8], "optB88-vdW": [4.8, 7.7, 9.6], "HSE06-D3(BJ)": [6.9, 9.4, 11.0], "ωB97M-V": [7.0, 9.4, 11.1], "spread": [4.7, 3.8, 3.2]}}}, "fastest_reaction_by_r²SCAN+rVV10_at_250_C": {"equation": "O–H* + Ru(acac)₂(CO)₂ → O–Ru(acac)(CO)₂* + Hacac (one of its paths)", "sort": "exchange of its acac with the face's O–H", "lengths_at_its_top_Å": {"O–H, parting": 1.0, "H–O, forming": 1.51, "Ru–O, forming": 2.65}, "reaction_energy_with_the_by_product_in_the_gas_eV": {"r²SCAN+rVV10": 0.92, "rev-vdW-DF2": 0.84, "optB88-vdW": 0.69, "HSE06-D3(BJ)": 0.62}, "the_same_with_the_product_settled_to_a_lower_form_which_the_rates_do_not_use_eV": {"r²SCAN+rVV10": 0.8, "rev-vdW-DF2": 0.74, "optB88-vdW": 0.52, "HSE06-D3(BJ)": 0.44, "ωB97M-V": 0.71, "spread": "0.36 eV (45%)"}, "desorption_barrier_of_the_by_product_eV": {"r²SCAN+rVV10": 1.42, "rev-vdW-DF2": 1.21, "optB88-vdW": 1.48, "HSE06-D3(BJ)": 1.22, "ωB97M-V": 1.48, "spread": "0.27 eV (19%)"}, "vibrations": "calculated", "log10_prefactor_per_second_at_250_C": 12.7}, "other_reactions": [{"equation": "O–H* + Ru(acac)₂(CO)₂ → O–Ru(acac)(CO)₂* + Hacac (one of its paths)", "doubts": ["Some of these results are doubtful; see the notes after them."], "r²SCAN+rVV10": {"reaction_energy_with_the_by_product_in_the_gas_eV": 1.14, "the_same_with_the_product_settled_to_a_lower_form_which_the_rates_do_not_use_eV": 0.84}, "notes_on_the_results": {"doubts": ["Its rate has the by-product leave before the product takes its settled form. If the two go together, the reaction may last more readily than its rate says, by up to 2.6 decades in r²SCAN+rVV10 at 250 °C."]}}, {"equation": "Ru(acac)₂(CO)₂ → Ru(acac)₂(CO)* + CO", "r²SCAN+rVV10": {"reaction_energy_with_the_by_product_in_the_gas_eV": 0.68}}], "notes_on_the_results": {"doubts": ["D3's coefficients for Ru switch near these structures, by a step of about 0.10 eV for each such atom, so HSE06-D3(BJ)'s values are less sure."]}}}, "inhibitor_on_the_clean_surfaces": {"Ru(0001)": {"cell": "1.01 nm², 64 atoms before the gas, 3×3 k-points and 510 eV", "whole_molecule": {"held_by": "2 bonds between its N and the face's Ru", "shortest_distances_Å": {"its N to the face's Ru": 2.3}, "its_most_stretched_bond": "Si–N, by 4%", "bader_charge_of_the_bound_molecule_e": 0.05, "binding_energy_eV": {"r²SCAN+rVV10": -2.08, "rev-vdW-DF2": -1.63, "optB88-vdW": -1.66, "spread": "0.45 eV (22%)"}, "vibrations": "calculated", "desorption": {"log10_prefactor_per_second_at_250_C": 20.5, "log10_rate_constant_per_second": {"r²SCAN+rVV10": [-3.6, 1.0, 4.1], "rev-vdW-DF2": [1.7, 5.3, 7.8], "optB88-vdW": [1.4, 5.0, 7.5], "spread": [5.3, 4.3, 3.7]}}}, "fastest_reaction_by_r²SCAN+rVV10_at_250_C": {"equation": "SiMe₂(NMe₂)₂ → C₆H₁₇N₂Si* + H*, by C–H scission", "doubts": ["Some of these results are doubtful; see the notes after them."], "sort": "scission of one of its C–H bonds", "lengths_at_its_top_Å": {"C–H, parting": 1.42}, "bader_charge_of_the_gas's_atoms_at_its_end_e": -0.55, "reaction_energy_eV": {"r²SCAN+rVV10": -2.75, "rev-vdW-DF2": -2.23, "optB88-vdW": -2.15, "spread": "0.60 eV (22%)"}, "vibrations": "calculated", "log10_prefactor_per_second_at_250_C": 12.3, "notes_on_the_results": {"doubts": ["Its reaction energy is that of a lower form of the product, to which no way was calculated."]}}, "other_reactions": [{"equation": "SiMe₂(NMe₂)₂ → SiMe₂(NMe₂)* + NMe₂*", "r²SCAN+rVV10": {"reaction_energy_eV": -2.41}, "notes_on_the_results": {"doubts": ["At 250 °C its product mostly falls back."]}}]}, "SiOCH": {"cell": "1.45 nm², 109 atoms before the gas, 1×1 k-points and 540 eV", "whole_molecule": {"held_by": "1 hydrogen bond between its N and the face's H", "shortest_distances_Å": {"its N to the face's H": 1.6}, "bader_charge_of_the_bound_molecule_e": 0.1, "binding_energy_eV": {"r²SCAN+rVV10": -0.92, "rev-vdW-DF2": -0.86, "optB88-vdW": -1.1, "HSE06-D3(BJ)": -0.95, "ωB97M-V": -0.9, "spread": "0.24 eV (26%)"}, "vibrations": "calculated", "desorption": {"log10_prefactor_per_second_at_250_C": 18.3, "log10_rate_constant_per_second": {"r²SCAN+rVV10": [8.5, 10.4, 11.6], "rev-vdW-DF2": [9.1, 10.8, 12.0], "optB88-vdW": [6.3, 8.6, 10.1], "HSE06-D3(BJ)": [8.0, 10.0, 11.3], "ωB97M-V": [8.6, 10.5, 11.7], "spread": [2.8, 2.2, 1.9]}}}, "fastest_reaction_by_r²SCAN+rVV10_at_250_C": {"equation": "O–H* + SiMe₂(NMe₂)₂ → O–SiMe₂(NMe₂)* + HNMe₂", "sort": "exchange of its NMe₂ with the face's O–H", "lengths_at_its_top_Å": {"O–H, parting": 1.72, "H–N, forming": 1.04, "Si–O, forming": 2.26}, "reaction_energy_with_the_by_product_in_the_gas_eV": {"r²SCAN+rVV10": -1.1, "rev-vdW-DF2": -1.01, "optB88-vdW": -1.2, "HSE06-D3(BJ)": -1.18, "ωB97M-V": -1.14, "spread": "0.19 eV (17%)"}, "desorption_barrier_of_the_by_product_eV": {"r²SCAN+rVV10": 0.42, "rev-vdW-DF2": 0.39, "optB88-vdW": 0.57, "HSE06-D3(BJ)": 0.47, "ωB97M-V": 0.46, "spread": "0.18 eV (43%)"}, "vibrations": "calculated", "log10_prefactor_per_second_at_250_C": 11.1}}}, "inhibitor_layers": {"Ru(0001)": {"form": "a layer of SiC₆H₁₇N₂ from SiMe₂(NMe₂)₂, held by C–Ru and N–Ru bonds (SiMe₂(NMe₂)₂ → SiC₆H₁₇N₂* + ½ H₂)", "molecules_in_the_cell": 3, "molecules_per_nm2": 1.9, "height_Å": 5.5, "bonds_to_the_face": {"C–Ru": {"for_each_molecule": 1.7, "mean_Å": 2.22}, "N–Ru": {"for_each_molecule": 1.3, "mean_Å": 2.29}}, "share_of_the_face_hidden_from_above": 0.93, "widest_opening_from_above_Å": 1.3, "widest_opening_with_one_missing_Å": 5.4, "energy_of_adding_the_first_eV": {"r²SCAN+rVV10": -2.2, "rev-vdW-DF2": -1.79, "optB88-vdW": -1.77, "spread": "0.43 eV (20%)"}, "loss_by_heat": {"equation": "C₆H₁₇N₂Si* → CH₂* + C₅H₁₅N₂Si*", "doubts": ["Only the scission of one of each molecule's Si–C bonds was searched. Its other bonds may part far sooner.", "Some of these results are doubtful; see the notes after them."], "reaction_energy_eV": {"r²SCAN+rVV10": -0.59, "rev-vdW-DF2": -0.53, "optB88-vdW": -0.32, "spread": "0.27 eV (46%)"}, "vibrations": "calculated and estimated", "log10_rate_of_crossing_its_top_per_molecule_per_second": {"r²SCAN+rVV10": [10.8, 11.1, 11.4], "rev-vdW-DF2": [10.8, 11.2, 11.4], "optB88-vdW": [8.9, 9.6, 10.1], "spread": [1.9, 1.6, 1.3]}, "notes_on_the_results": {"doubts": ["By r²SCAN+rVV10 at 250 °C its product mostly falls back, so its rate of crossing is an upper limit on its decomposing by this path.", "In C₆H₁₇N₂Si* → CH₂* + C₅H₁₅N₂Si* nothing was followed to the gas. Its products were reached by no joined path, and may still lie far above their lowest places. So the molecule may decompose nearly as fast as it crosses that top.", "Its reaction energy is that of a lower form of the product, to which no way was calculated."]}}, "loss_by_H₂": {"equation": "C₆H₁₇N₂Si* + H₂ → SiMe₂(NMe₂)₂ + H*", "doubts": ["Some of these results are doubtful; see the notes after them."], "reaction_energy_with_the_by_product_in_the_gas_eV": {"r²SCAN+rVV10": 0.63, "rev-vdW-DF2": 0.38, "optB88-vdW": 0.56, "spread": "0.25 eV (40%)"}, "vibrations": "calculated", "log10_rate_per_molecule_per_second": {"r²SCAN+rVV10": [0.7, 1.6, 2.1], "rev-vdW-DF2": [0.1, 0.9, 1.4], "optB88-vdW": [-0.5, 0.5, 1.1], "spread": [1.2, 1.1, 1.0]}, "notes_on_the_results": {"doubts": ["The layer is crowded, in that its weakest molecule gains 1.4 eV less than a lone one in r²SCAN+rVV10. Any one molecule's loss can relieve that, so a fast loss may only thin the layer."]}}}, "SiOCH": {"form": "a layer of SiC₄H₁₂N from SiMe₂(NMe₂)₂, held by Si–O bonds, in place of some of the face's H (SiMe₂(NMe₂)₂ + H* → SiC₄H₁₂N* + C₂H₇N)", "doubts": ["Some of these results are doubtful; see the notes after them."], "molecules_in_the_cell": 1, "molecules_per_nm2": 0.7, "height_Å": 3.2, "bonds_to_the_face": {"Si–O": {"for_each_molecule": 1.0, "mean_Å": 1.64}}, "share_of_the_face_hidden_from_above": 0.26, "widest_opening_from_above_Å": 9.1, "face's_protons_left_in_the_cell": {"O–H": 1}, "energy_of_adding_the_first_eV": {"r²SCAN+rVV10": -1.12, "rev-vdW-DF2": -1.04, "optB88-vdW": -1.25, "HSE06-D3(BJ)": -1.21, "ωB97M-V": -1.17, "spread": "0.21 eV (19%)"}, "loss_by_H₂": {"equation": "C₄H₁₂NSi* + H₂ → C₄H₁₃NSi + H*", "reaction_energy_with_the_by_product_in_the_gas_eV": {"r²SCAN+rVV10": 1.63, "rev-vdW-DF2": 1.53, "optB88-vdW": 1.8, "HSE06-D3(BJ)": 1.63, "ωB97M-V": 1.66, "spread": "0.27 eV (17%)"}, "vibrations": "calculated", "log10_rate_per_molecule_per_second": {"r²SCAN+rVV10": [-27.3, -21.5, -17.5], "rev-vdW-DF2": [-25.9, -20.4, -16.6], "optB88-vdW": [-27.0, -21.2, -17.3], "HSE06-D3(BJ)": [-27.5, -21.6, -17.6], "ωB97M-V": [-28.9, -22.8, -18.6], "spread": [3.0, 2.4, 2.0]}}, "notes_on_the_results": {"doubts": ["The layer that we call full hides 26% of the face, not counting the face's own groups, and has an opening 9.1 Å wide. One more molecule can be added, and only our criterion on its energy stops the layer there."]}}}, "precursor_on_a_full_layer": {"Ru(0001)": {"note": "These take the layer as given, though r²SCAN+rVV10 doesn't show it to stay at 150 or 250 or 350 °C.", "cell": "1.57 nm², with 178 atoms in the slab and its layer, 2×2 k-points and a cutoff of 540 eV", "not_searched": ["The clean face's reaction Ru(acac)₂(CO)₂ → C₁₂H₁₃O₆Ru* + H*, by C–H scission wasn't searched here.", "The products of scission of its Ru–acac bond didn't keep their bonds as DFT relaxed them."], "whole_molecule": {"held_by": "no bond or hydrogen bond, going by distances", "shortest_distances_Å": {"its O to an inhibitor's H": 2.4}, "height_of_its_Ru_above_the_undisturbed_layer's_highest_heavy_atom_Å": 1.5, "bader_charge_of_the_bound_molecule_e": -0.04, "binding_energy_eV": {"r²SCAN+rVV10": -0.78, "rev-vdW-DF2": -0.62, "optB88-vdW": -0.97, "spread": "0.35 eV (45%)"}, "vibrations": "estimated", "desorption": {"log10_prefactor_per_second_at_250_C": 18.7, "log10_rate_constant_per_second": {"r²SCAN+rVV10": [10.8, 12.3, "at once"], "rev-vdW-DF2": [12.6, "at once", "at once"], "optB88-vdW": [8.5, 10.5, 11.8], "spread": [4.1, null, null]}}}}, "SiOCH": {"cell": "1.45 nm², with 126 atoms in the slab and its layer, 1×1 k-points and a cutoff of 540 eV", "doubts": ["Some of these results are doubtful; see the notes after them."], "not_searched": ["The products of loss of its CO to the gas didn't keep their bonds as DFT relaxed them."], "whole_molecule": {"held_by": "no bond or hydrogen bond, going by distances", "shortest_distances_Å": {"its H to the face's Si": 3.06}, "height_of_its_Ru_above_the_undisturbed_layer's_highest_heavy_atom_Å": 0.8, "bader_charge_of_the_bound_molecule_e": -0.01, "binding_energy_eV": {"r²SCAN+rVV10": -0.82, "rev-vdW-DF2": -0.72, "optB88-vdW": -1.11, "HSE06-D3(BJ)": -0.9, "ωB97M-V": -0.89, "spread": "0.39 eV (48%)"}, "vibrations": "estimated", "desorption": {"log10_prefactor_per_second_at_250_C": 18.7, "log10_rate_constant_per_second": {"r²SCAN+rVV10": [10.3, 11.9, 13.0], "rev-vdW-DF2": [11.4, 12.8, "at once"], "optB88-vdW": [6.9, 9.1, 10.7], "HSE06-D3(BJ)": [9.3, 11.1, 12.3], "ωB97M-V": [9.4, 11.2, 12.4], "spread": [4.5, 3.7, null]}}}, "other_reactions": [{"equation": "[C₄H₁₂NSi]* + Ru(acac)₂(CO)₂ → [C₄H₁₂NSi]Ru(acac)₂(CO)* + CO, where the inhibitor's group is in square brackets", "r²SCAN+rVV10": {"reaction_energy_with_the_by_product_in_the_gas_eV": 0.47}}], "notes_on_the_results": {"doubts": ["D3's coefficients for Ru switch near these structures, by a step of about 0.10 eV for each such atom, so HSE06-D3(BJ)'s values are less sure."]}}}, "precursor_on_a_layer_with_one_molecule_missing": {"Ru(0001)": {"note": "These take the layer as given, though r²SCAN+rVV10 doesn't show it to stay at 150 or 250 or 350 °C.", "cell": "1.57 nm², with 152 atoms in the slab and its layer, 2×2 k-points and a cutoff of 540 eV", "not_searched": ["No further reaction was searched, since in the learned potential the precursor reacts freely with the face itself."], "whole_molecule": {"held_by": "bonding of its C to the face's Ru, bonding of its Ru to the face's Ru and bonding of its O to the face's Ru", "shortest_distances_Å": {"its Ru to the face's Ru": 2.62, "its C to the face's Ru": 1.96}, "height_of_its_Ru_above_the_undisturbed_layer's_highest_heavy_atom_Å": -2.5, "bader_charge_of_the_bound_molecule_e": -1.45, "binding_energy_eV": {"r²SCAN+rVV10": -2.63, "rev-vdW-DF2": -2.04, "optB88-vdW": -2.31, "spread": "0.59 eV (22%)"}, "vibrations": "estimated", "desorption": {"log10_prefactor_per_second_at_250_C": 21.9, "log10_rate_constant_per_second": {"r²SCAN+rVV10": [-9.1, -3.1, 0.9], "rev-vdW-DF2": [-2.1, 2.5, 5.6], "optB88-vdW": [-5.3, -0.1, 3.4], "spread": [7.0, 5.6, 4.7]}}}, "fastest_reaction_by_r²SCAN+rVV10_at_250_C": {"equation": "Ru(acac)₂(CO)₂ → Ru(acac)₂(CO)* + CO*", "doubts": ["Some of these results are doubtful; see the notes after them."], "sort": "scission of its Ru–CO bond", "lengths_at_its_top_Å": {"Ru–C, parting": 2.54}, "reaction_energy_eV": {"r²SCAN+rVV10": -3.0, "rev-vdW-DF2": -2.52, "optB88-vdW": -2.7, "spread": "0.48 eV (16%)"}, "vibrations": "estimated", "log10_prefactor_per_second_at_250_C": 12.9, "notes_on_the_results": {"doubts": ["By r²SCAN+rVV10 at 250 °C its product mostly falls back, so its rate rests on the assumed further step, and would be higher if that is quicker, as when its parts move apart on the metal or one of them desorbs."]}}}, "SiOCH": "The cell holds one molecule, so this is the clean surface."}, "comparison": {"about": "These are calculated steps on ideal slabs, and no forecast of whether or where a film grows, even where the methods agree. A rule that we built on such steps called 22 of 50 published cases of selective deposition rightly (44%), where always saying “no selectivity” gets 25. What follows comes from the same states as the rates above. The precursor's uptake is how often an empty site gains it for at least a second. Where the bound molecule stays that long, every collision is assumed to count, less any that a calculated saddle before that state turns back. Otherwise it's the collisions times the chance of its likeliest reaction that leaves its central atom there. It has a range where a product can fall back or carry that atom off, or where the whole molecule, if it ignored its neighbours, would fill most sites but leaves within a second, as the further step that uses that state up takes a second or no time. Where r²SCAN+rVV10 has a by-product leave within that second, its calculated exit is the further step, and gives no range. By our own criterion the inhibitor stays where a lone molecule takes the layer's form within 100 s at 100 Pa, and then can't return to the gas within a second. A form that loses an H to a metal, or an acidic one to a bare metallic nitride's N or a metal's adsorbed O (whose hop to the metal is assumed), stays instead unless it's over 0.2 eV uphill in free energy, with that H adsorbed or gone as H₂ at 0.1 Pa, and always where we lack the H's energy. The layer is then taken to be complete, unless heat removes one of its molecules, or takes one over the top of a scission on a metal (other than a β hydrogen's), within a second, which may only thin it, and the precursor then has no rate. Nor has it where a form that wouldn't last crosses such a top, or loses one of two fragments other than H, sooner than it returns to the gas. Otherwise, where no form stays the surface is taken to be clean, though a few molecules may still break there, and where only another form does, whose layer wasn't calculated, the precursor has no rate. A layer is full by our own cut-off on what a further molecule gains, and a missing molecule's site is as it was before the inhibitor came. Further bonds, cross-links and reactions of a molecule's leftover ligands are left out, and only a few sorts of loss were searched. A form that has given off a by-product is assumed not to return, though on a hydroxylated oxide it might, by taking a neighbouring OH's proton.", "the_inhibitor's_fate": {"Ru(0001)": {"note": "These leave out a possible way of decomposing, which wasn't searched.", "r²SCAN+rVV10": ["thins or decomposes", "thins or decomposes", "thins or decomposes"], "rev-vdW-DF2": ["thins or decomposes", "thins or decomposes", "thins or decomposes"], "optB88-vdW": ["thins or decomposes", "thins or decomposes", "thins or decomposes"]}, "SiOCH": {"note": "These leave out its decomposition, which has no calculated rate.", "r²SCAN+rVV10": ["stays", "stays", "stays"], "rev-vdW-DF2": ["stays", "stays", "stays"], "optB88-vdW": ["stays", "stays", "stays"], "HSE06-D3(BJ)": ["stays", "stays", "stays"], "ωB97M-V": ["stays", "stays", "stays"]}}, "log10_of_the_precursor's_uptake_on_Ru(0001)_over_that_on_SiOCH": {"without the inhibitor": {"r²SCAN+rVV10": ["10.5 to 12.1", 10.6, 10.0], "rev-vdW-DF2": [12.4, 11.4, 10.7], "optB88-vdW": ["6.4 to 9.2", 7.9, 7.4], "spread": [6.0, 3.5, 3.3]}}, "at_250_C": {"the inhibitor": "By r²SCAN+rVV10, on Ru(0001) the inhibitor thins or decomposes, and on SiOCH it stays. On Ru(0001) heat breaks up a better-held molecule of the layer in very roughly 10^-11 s (C₆H₁₇N₂Si* → CH₂* + C₅H₁₅N₂Si*, -0.6 eV), though its fragments may rejoin. What that leaves can differ from the calculated gap. On Ru(0001) H₂ removes a better-held molecule of the layer in about 10^-2 s (C₆H₁₇N₂Si* + H₂ → SiMe₂(NMe₂)₂ + H*, +0.6 eV), which may only thin it, as it's crowded. What that leaves can differ from the calculated gap. On SiOCH one more molecule would still lower the free energy, by about 0.5 eV, so a real layer may be denser, and may block better. On SiOCH the layer that we call full hides only 26% of the face, not counting any groups of the face's own. On SiOCH each of its molecules keeps a reactive group on its Si, whose further reactions are left out. On SiOCH no rate is given for the layer's loss by heat.", "without the inhibitor": "By r²SCAN+rVV10, on Ru(0001) the precursor binds by 4.3 eV and stays, and is assumed to be taken up at every collision, which is an upper limit, as any barrier on its way in is left out. On Ru(0001) its bound state already has a bond far longer than in the gas, and so is partly reacted. On SiOCH the precursor is taken up by reacting (O–H* + Ru(acac)₂(CO)₂ → O–Ru(acac)(CO)₂* + Hacac (one of its paths)), at about 10^-7 s⁻¹. Its calculated uptake is at least tenfold faster on Ru(0001) by all 3 methods."}}}